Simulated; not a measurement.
{"formula": "Hf5N2", "space_group": "C2/c", "property": "orbital make-up of the electronic states", "method": {"name": "r²SCAN, with Löwdin's projections of the states", "program": "our DFT code", "known_error": "In our tests on 61 crystals, our DFT code and VASP agreed within 0.05 eV on a centre and 1 point on a share nine times in ten, but another choice of orbitals often changes a share by 10 to 60% of itself, and typically moves a centre by 0.1 eV, or by 0.3 for an early metal's d and 0.7 for a metal's p."}, "notes": ["Our DFT code projects the states on free atoms' orbitals, made orthogonal by Löwdin's method, and our own script averages over energy, so counts and shares are approximate.", "A shell's centre is the mean energy of the middle 80% of its filled states, over all its element's atoms, and its marks are the means around their 10% and 90% points. Its count includes its share of the bonds, so a formally empty shell has one too.", "What a shell has below the lowest energy that is counted, as in the 2s bands of N, O and F, is left out, so its count can be short.", "Energies are from the Fermi level, and states are counted down to −12 eV. A shell may have gaps between its marks, so its centre is a mean and needn't be a level. Weight in a distant band can pull a mark far out, and the centre too.", "Densities of states are of both spins, and are converged to about 5%, except beside narrow peaks and in dips. Those at the Fermi level are averaged over about 0.1 eV, so beside a steep edge they take in its tail.", "The rest of the states lies in shells that aren't named, such as most elements' outer s, or in no orbital, as between the atoms. Most metals' empty p shells aren't projected on, so their neighbours' counts and shares take in part of that weight.", "These states are calculated without spin–orbit coupling, which would split Hf 5d."], "values": {"filled_shells": {"Hf 5d": {"electrons_per_atom": 2.8, "centre_eV": -2.05, "lower_mark_eV": -5.7, "upper_mark_eV": -0.4}, "N 2p": {"electrons_per_atom": 4.1, "centre_eV": -5.12, "lower_mark_eV": -6.4, "upper_mark_eV": -3.1}}, "states_at_the_fermi_level_per_eV_per_atom": 0.56, "mean_states_per_eV_per_atom_in_ranges_from_the_fermi_level": {"−1.5 to 0 eV": 0.78, "−0.3 to 0 eV": 0.52, "0 to 0.3 eV": 0.51, "0 to 1.5 eV": 0.52}, "shares_at_the_fermi_level_percent": {"Hf 5d": 86, "N 2p": 6, "the rest": 8}, "states_at_the_fermi_level_per_eV_per_atom_of_its_element": {"Hf 5d": 0.67, "N 2p": 0.11}}, "structure": {"cell": {"a": 14.201, "b": 5.502, "c": 6.095, "beta": 104.47}, "sites": [["Hf", "4e", 0, 0.0885, 0.25], ["Hf", "8f", 0.1024, 0.4258, 0.9634], ["Hf", "8f", 0.2027, 0.0749, 0.6394], ["N", "8f", 0.1507, 0.2478, 0.3018]], "relaxed_in": "r²SCAN", "starting_structure": "a calculated one from the Alexandria database"}, "ground_state": {"method": "r²SCAN", "program": "our DFT code", "energy_above_hull_meV_per_atom": 24, "magnetic_order": "none"}, "notes_on_the_results": {"notes": ["Within 1.5 eV of the Fermi level the density of states, per eV and atom and averaged over about 0.1 eV, is highest (1.00) at −1.05 eV. It stays above half of that from −2.18 to −0.18 eV, which reaches beyond those 1.5 eV. Within 1.5 eV of the Fermi level it is lowest (0.34) at +0.60 eV."]}, "run_times": {"this_property": ["Our DFT code, r²SCAN single point with density of states (14 atoms, 294 k-points, 1,859-point k-mesh for the density of states): 2.0 min on 16 vCPUs (AMD EPYC)."]}}